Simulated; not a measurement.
{"formula": "BaMo2O4(PO4)2", "space_group": "P2_1/c", "property": "Seebeck coefficient against doping and temperature", "of": {"carriers": "holes"}, "method": {"name": "Boltzmann equation at a constant relaxation time, on r²SCAN's bands with spin–orbit coupling", "program": "The DFT code and BoltzTraP2 26.3.1", "known_error": "In our only tests with gaps over 1 eV in r²SCAN, on three oxides and TiCoSb, whose gaps reach 2.2 eV, it fell short of all 14 measured coefficients, typically by a third. Our checks add no k-points between the lines that a note describes, so a value can occasionally be off by several times what they show, above all where many bands cross near an edge, as in a supercell."}, "notes": ["Each mass is that of one parabolic band with as many holes and the same conductivity or Seebeck coefficient.", "The values without an axis are for grains of all orientations side by side. In so low a symmetry the axes are the conductivity's principal ones, which are found anew at each doping and temperature.", "While one sign of carrier conducts, the coefficient depends on how the relaxation time changes with energy, and not on its length. The second set of values has scattering in proportion to the density of states, which in doped crystals missed measurements by more, nearly always falling short, and sometimes had the wrong sign.", "Doping only moves the Fermi level in the static crystal's bands, which is crude at 10²¹ per cm³. Phonon drag and polarons are left out, and whether the crystal can be so doped or so heated isn't calculated.", "The remaining notes are on the crystal's structure and ground state.", "In a wide-gap oxide of Ti, V, Nb, Ta, Mo or W, the gap in r²SCAN is typically 0 to 15% below the measured edge of absorption, by our tests."], "caution": "Some of these results are doubtful; see the notes after them.", "structure": {"cell": {"a": 6.396, "b": 7.174, "c": 10.045, "beta": 95.04}, "sites": [["Ba", "2a", 0, 0, 0], ["Mo", "4e", 0.273, 0.0324, 0.6745], ["P", "4e", 0.2356, 0.0554, 0.344], ["O", "4e", 0.0437, 0.5745, 0.8156], ["O", "4e", 0.2197, 0.1644, 0.4731], ["O", "4e", 0.231, 0.6808, 0.1016], ["O", "4e", 0.2499, 0.1784, 0.2203], ["O", "4e", 0.3155, 0.5226, 0.3394], ["O", "4e", 0.4335, 0.5709, 0.857]], "relaxed_in": "r²SCAN", "starting_structure": "a measured one from the Crystallography Open Database"}, "values": {"net_doping_per_cm3": [1e+18, 1e+19, 1e+20, 1e+21], "seebeck_coefficient_microvolt_per_K": {"300 K": [774, 575, 377, 178], "600 K": [818, 620, 421, 221], "900 K": [845, 646, 448, 248]}, "seebeck_coefficient_with_scattering_by_density_of_states_microvolt_per_K": {"300 K": [767, 568, 370, 175], "600 K": [823, 624, 426, 228], "900 K": [847, 648, 450, 250]}, "seebeck_coefficient_by_axis_microvolt_per_K": {"best conducting": {"300 K": [780, 582, 383, 184], "600 K": [820, 621, 423, 222], "900 K": [841, 643, 444, 244]}, "second": {"300 K": [749, 551, 352, 151], "600 K": [806, 608, 409, 212], "900 K": [842, 644, 445, 248]}, "third": {"300 K": [840, 642, 442, 229], "600 K": [846, 647, 448, 244], "900 K": [875, 677, 478, 279]}}, "conductivity_over_relaxation_time_1e18_per_ohm_m_s": {"300 K": [0.0029, 0.029, 0.29, 2.7], "600 K": [0.0022, 0.022, 0.22, 2.1], "900 K": [0.0018, 0.018, 0.18, 1.7]}, "conductivity_over_relaxation_time_by_axis_1e18_per_ohm_m_s": {"best conducting": {"300 K": [0.0054, 0.054, 0.54, 5.2], "600 K": [0.0042, 0.042, 0.42, 4.0], "900 K": [0.0034, 0.034, 0.34, 3.3]}, "second": {"300 K": [0.0028, 0.028, 0.28, 2.4], "600 K": [0.0018, 0.018, 0.18, 1.6], "900 K": [0.0014, 0.014, 0.14, 1.3]}, "third": {"300 K": [0.00053, 0.0053, 0.054, 0.6], "600 K": [0.00057, 0.0057, 0.057, 0.57], "900 K": [0.00052, 0.0052, 0.052, 0.51]}}, "fermi_level_below_the_valence_band_top_eV": {"300 K": [-0.18, -0.13, -0.06, 0.0], "600 K": [-0.41, -0.29, -0.17, -0.04], "900 K": [-0.65, -0.47, -0.29, -0.1]}, "conductivity_mass_in_electron_masses": {"300 K": [9.7, 9.7, 9.7, 10], "600 K": [13, 13, 13, 14], "900 K": [16, 16, 16, 17]}, "seebeck_mass_in_electron_masses": {"300 K": [8.8, 8.8, 8.7, 7.9], "600 K": [6.2, 6.2, 6.1, 5.8], "900 K": [5.1, 5.1, 5.0, 4.8]}, "highest_power_factor_over_relaxation_time_1e10_W_per_m_K2_s": {"300 K": 8.7, "600 K": 10, "900 K": 10}, "doping_at_that_power_factor_per_cm3": {"300 K": 9e+20, "600 K": 1e+21, "900 K": 1e+21}, "seebeck_coefficient_at_that_power_factor_microvolt_per_K": {"300 K": 185, "600 K": 221, "900 K": 248}, "gap_of_these_bands_eV": 3.28}, "ground_state": {"method": "r²SCAN", "program": "dft", "energy_above_hull_meV_per_atom": 0, "magnetic_order": "none"}, "notes_on_the_results": {"notes": ["The holes are so heavy that they may hop rather than move in bands, which the calculation assumes.", "The bands have a gap of 3.28 eV, against a gap of 3.28 eV without spin–orbit coupling.", "Within 0.3 eV of their top, the valence bands have maxima at the zone-boundary point k = (0, 0.5, 0.5) (one valley), at the zone-boundary point k = (0, 0.5, 0) (one valley), at the zone-boundary point k = (0, 0, 0.5) (one valley, 0.10 eV lower) and at the zone-boundary point k = (0.5, 0, −0.5) (one valley, 0.18 eV lower). Here k is in the reciprocal axes of the conventional cell. Valleys with a barrier of under 15 meV between them count as one. Where two bands cross, the interpolation can make the crossing look like a valley.", "The sums count the calculated bands' states within 1.2 eV of the band edges, with BoltzTraP2's limit on the Fermi function's argument (fd._FD_XMAX) set to 60. For the second set, our script finds the mean squared velocity at each energy in bins of 0.005 meV, on up to eight randomly shifted k-meshes.", "BoltzTraP2 interpolated the bands from 311 k-points that symmetry leaves distinct, and misses further points near the edges by about 2 meV. The crystal's lattice planes lie up to 10.0 Å apart, so each k-point near a band edge was put on a line of 12 across the zone, at right angles to those planes. As a check, the sums were repeated with lines of half as many, and with a Fourier series that is smoother from one line to the next, each time with other random shifts. That changes the given tables of Seebeck coefficients and conductivities by 3% or less, with a coefficient's size taken as at least 86 μV/K and at most 500.", "The highest power factor is sought among the dopings of 10¹⁷ to 10²¹ per cm³ that give the coefficient the carriers' own sign, and leave the Fermi level within 0.5 eV of the gap. At 600 and 900 K it is still rising at one of those limits."]}, "run_times": {"this_property": ["r²SCAN+SOC single point with band energies, 2 runs (34 atoms, 24 k-points): 46 s (bands at 32 k-points) and 2.1 min (bands at 102 k-points) on 16 vCPUs (AMD EPYC).", "r²SCAN+SOC single point with band energies, 2 runs (34 atoms, 24 k-points): 3.7 min (bands at 111 k-points) and 5.0 min (bands at 112 k-points) on 16 vCPUs (Intel Xeon).", "BoltzTraP2, band interpolation and Boltzmann transport, 3 runs (34 atoms, 28 bands): from 23 s (158 irreducible k-points) to 26 s (311 irreducible k-points) on 4 vCPUs (AMD EPYC), summing to 72 s.", "BoltzTraP2, band interpolation and search for valleys (34 atoms, 28 bands, 94 irreducible k-points): 2 s on 4 vCPUs (AMD EPYC).", "Together these used 3.2 vCPU-hours."]}}